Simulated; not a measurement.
{"material": "amorphous La₀.₅Ti₀.₅O₁.₀₇N₀.₄₆ on monolayer MoS₂", "family": "amorphous insulators on monolayer channels", "design": {"channel": "MoS2", "host": "La", "guest": "Ti", "share": 0.5, "nitrogen": 0.3}, "what": "one periodic stack of amorphous La₀.₅Ti₀.₅O₁.₀₇N₀.₄₆ and monolayer MoS₂, with two interfaces", "formula": "La22Mo12Ti22H8N22O48S24", "method": "A stack is periodic, with one perfect trigonal prismatic sheet of 12 formula units between the two faces of a film of the insulator. The film was melted and quenched alone by the learned potential PET-MAD, with every mass set to 25 u, and four hydrogens on each face, which extra anions balance (two H₂O in an oxide). Restraints kept it within 21 Å, the anions apart, and each hydrogen on an anion near its face. That potential, with D3's dispersion, laid the sheet on the film and set the stack's height. Then r²SCAN+rVV10 relaxed its atoms for up to about eight steps at Γ, and r²SCAN at one other k-point lined up the sheet and the film's middle by the potentials at their atoms. The insulator's edges are medians over 6 cells of the glass alone, which PET-MAD quenched and r²SCAN relaxed. They are from PBE0 with 1/ε∞ of exact exchange, in one snapshot of PET-MAD's zero-point and 300 K vibrations. The sheet is cut from the 2H crystal, as r²SCAN+rVV10 relaxes that. Its edges are the free sheet's in HSE06, each moved as spin–orbit coupling moves r²SCAN's. The code is our DFT code, but for the crystal, the spin–orbit shifts and the glass's ε∞, which are VASP's.", "check_against_measurements": {"summary": "This method failed its check, against 20 barriers for holes by photoemission on MoS₂ and WS₂ of one or more layers. A change of insulator was 1.31 eV off (root mean square), where 0.5 was allowed and predicting no change gives 1.28. The values were 1.0 eV off, and the worst, one each of TiO₂ and ZnO, 2.5 eV. Three changes of channel on silica were 0.95 eV off, against 0.57. Six conduction edges by internal photoemission were from 0.4 eV too low to 1.4 eV too high. These figures are from before hydrogen was tethered to the anions in the melt. The channel's gap, which the barrier for electrons subtracts, is unchecked, as are the density, the permittivity and the bonds.", "properties": {}}, "caveats": ["The barriers rest on the dipoles of the film's faces, which the potential and the assumed amount of hydrogen set, and the standard errors leave that out. The potential feels no long-range field, and nothing keeps a film unpolarised. So a stack's barriers are for the film's middle, between faces whose own can differ by 2 eV. An insulator that is grown on a sheet may meet it quite differently, and its screening of the sheet's gap isn't included.", "A stack has a gap if r²SCAN gives it over 0.3 eV at its one k-point. The others are averaged in, and the mean is unsound if they are the majority.", "By our own rule, a cell is partly crystallised if its cations' strongest Bragg peak is over half a perfect crystal's. Glassy ones have 0.15 to 0.4 of it, and some lie between.", "The hybrid's gaps of these glasses can miss those of real films by about 2 eV either way. Silica's is 9.9 eV against a measured 8.9 (Afanas'ev and Stesmans, 2000).", "The quick quench leaves defects in some films, such as molecules of water, or silicon with under four anions."], "against_photoemission": "This very pair wasn't compared. In the check's TiO₂ on monolayer MoS₂, the barrier for holes is within 0.1 eV of one group's measured value. In the check's TiO₂ on multilayer MoS₂, the barrier for holes is 2.49 eV above one group's measured value. Those two groups' measurements conflict by about 2.5 eV, once the calculated change with thickness is allowed for. Nitrogen moves the valence edge, and this design may miss by another amount.", "this_stack": {"electron_barrier_ev": 2.186, "hole_barrier_ev": -0.456, "r2scan_gap_at_one_k_point_ev": 0.801}, "mean_of_all_stacks": {"electron_barrier_ev": 2.257, "hole_barrier_ev": -0.528, "percent_with_a_gap": 81.25}, "partly_crystallised": false, "strongest_bragg_peak_of_the_cations": 0.202, "closest_pair_across_without_hydrogen": {"atoms": "S–O", "angstrom": 2.56}, "hydrogens_on_no_anion": 0, "oxygens_with_two_or_more_hydrogens": 0, "quench_ps": 15.0, "structure_from_learned_potential": {"lattice_angstrom": [[11.0, 0.0, 0.0], [-5.5, 9.526, 0.0], [0.0, 0.0, 24.415]], "sites_fractional": [["Mo", 0.1897, 0.6528, 0.0503], ["S", 0.8566, 0.3168, 0.9849], ["S", 0.8591, 0.3168, 0.1101], ["Mo", 0.3553, 0.9852, 0.0504], ["S", 0.0258, 0.6547, 0.9861], ["S", 0.0208, 0.6507, 0.1137], ["Mo", 0.191, 0.1509, 0.0502], ["S", 0.8578, 0.8192, 0.9851], ["S", 0.8546, 0.8175, 0.113], ["Mo", 0.3556, 0.4851, 0.0496], ["S", 0.0266, 0.1507, 0.9871], ["S", 0.0228, 0.1517, 0.1133], ["Mo", 0.5206, 0.817, 0.0504], ["S", 0.1905, 0.4871, 0.9861], ["S", 0.189, 0.4849, 0.1135], ["Mo", 0.521, 0.3185, 0.0489], ["S", 0.19, 0.9845, 0.9865], ["S", 0.1887, 0.9847, 0.1141], ["Mo", 0.6886, 0.6539, 0.0483], ["S", 0.3548, 0.3181, 0.9856], ["S", 0.3566, 0.3194, 0.1133], ["Mo", 0.8548, 0.9834, 0.0496], ["S", 0.5205, 0.6515, 0.9855], ["S", 0.523, 0.6509, 0.1131], ["Mo", 0.6883, 0.1494, 0.0489], ["S", 0.3555, 0.8193, 0.9865], ["S", 0.3555, 0.8199, 0.1141], ["Mo", 0.8581, 0.4863, 0.0483], ["S", 0.5208, 0.1502, 0.9857], ["S", 0.5257, 0.1556, 0.113], ["Mo", 0.0231, 0.8187, 0.05], ["S", 0.6889, 0.4852, 0.9857], ["S", 0.6892, 0.4884, 0.1105], ["Mo", 0.0258, 0.3183, 0.0485], ["S", 0.6847, 0.9806, 0.9868], ["S", 0.6891, 0.9852, 0.1135], ["O", 0.3614, 0.1317, 0.4666], ["La", 0.0746, 0.3981, 0.6636], ["Ti", 0.5677, 0.6238, 0.4105], ["Ti", 0.8048, 0.4175, 0.7243], ["O", 0.4184, 0.4548, 0.3925], ["O", 0.2573, 0.3819, 0.6184], ["O", 0.699, 0.5591, 0.4293], ["Ti", 0.9693, 0.6349, 0.8041], ["N", 0.4902, 0.2981, 0.2443], ["O", 0.8901, 0.7816, 0.6214], ["N", 0.6049, 0.0813, 0.2453], ["La", 0.6706, 0.2751, 0.6143], ["N", 0.0017, 0.8206, 0.8145], ["La", 0.6731, 0.3124, 0.4778], ["N", 0.9814, 0.1561, 0.6109], ["O", 0.6779, 0.0473, 0.6049], ["O", 0.4106, 0.7957, 0.5042], ["La", 0.2473, 0.2591, 0.431], ["Ti", 0.0209, 0.4006, 0.501], ["O", 0.3017, 0.0003, 0.2502], ["O", 0.6277, 0.6645, 0.3365], ["O", 0.4531, 0.4339, 0.8192], ["N", 0.2557, 0.9208, 0.5519], ["La", 0.4529, 0.231, 0.7785], ["O", 0.843, 0.2678, 0.684], ["La", 0.7084, 0.1248, 0.3396], ["O", 0.5151, 0.1366, 0.5424], ["N", 0.0919, 0.4936, 0.5645], ["Ti", 0.2854, 0.161, 0.2782], ["O", 0.2219, 0.6554, 0.6544], ["O", 0.0317, 0.9676, 0.4383], ["N", 0.1471, 0.0705, 0.5513], ["Ti", 0.1674, 0.9234, 0.7739], ["O", 0.8369, 0.0732, 0.8872], ["O", 0.4542, 0.879, 0.7253], ["O", 0.6884, 0.7894, 0.8538], ["O", 0.9123, 0.4376, 0.4506], ["Ti", 0.1391, 0.48, 0.8017], ["N", 0.484, 0.4398, 0.7054], ["La", 0.8134, 0.2675, 0.8523], ["O", 0.5611, 0.0251, 0.4477], ["Ti", 0.2865, 0.7028, 0.4317], ["O", 0.7907, 0.409, 0.1961], ["O", 0.4446, 0.9668, 0.337], ["Ti", 0.0478, 0.2156, 0.3055], ["O", 0.9814, 0.7421, 0.5099], ["O", 0.2096, 0.7135, 0.2697], ["O", 0.7415, 0.3392, 0.2959], ["O", 0.8553, 0.5123, 0.6598], ["La", 0.1666, 0.8584, 0.3266], ["N", 0.4657, 0.7722, 0.2414], ["O", 0.0427, 0.3125, 0.8344], ["O", 0.9555, 0.4458, 0.7702], ["La", 0.8376, 0.862, 0.3164], ["La", 0.5003, 0.846, 0.8159], ["O", 0.6253, 0.2664, 0.7162], ["O", 0.05, 0.3862, 0.297], ["O", 0.4234, 0.2383, 0.6186], ["La", 0.7393, 0.6773, 0.5379], ["O", 0.0866, 0.0379, 0.2939], ["O", 0.3416, 0.9938, 0.8047], ["La", 0.0523, 0.9977, 0.6589], ["O", 0.5497, 0.5879, 0.606], ["Ti", 0.4332, 0.4097, 0.6342], ["La", 0.3013, 0.5842, 0.3115], ["N", 0.7851, 0.9659, 0.5063], ["Ti", 0.1337, 0.9148, 0.4953], ["N", 0.756, 0.9439, 0.3997], ["Ti", 0.6454, 0.2671, 0.2293], ["O", 0.553, 0.6993, 0.756], ["Ti", 0.8296, 0.1093, 0.5609], ["O", 0.624, 0.3095, 0.844], ["O", 0.2148, 0.5259, 0.4656], ["N", 0.2487, 0.3194, 0.2739], ["O", 0.1723, 0.6907, 0.7825], ["O", 0.8247, 0.2678, 0.5375], ["O", 0.8691, 0.0862, 0.2864], ["N", 0.1602, 0.8553, 0.697], ["O", 0.16, 0.6422, 0.3758], ["La", 0.3548, 0.5877, 0.5488], ["Ti", 0.4011, 0.9577, 0.5027], ["La", 0.0585, 0.6943, 0.603], ["O", 0.9019, 0.5412, 0.8666], ["Ti", 0.6231, 0.8861, 0.4599], ["La", 0.9432, 0.6388, 0.4161], ["Ti", 0.1325, 0.2309, 0.5592], ["N", 0.3034, 0.6001, 0.8554], ["N", 0.7882, 0.5583, 0.7662], ["La", 0.9631, 0.5285, 0.2593], ["N", 0.5965, 0.2437, 0.3881], ["Ti", 0.2638, 0.7689, 0.7135], ["N", 0.5713, 0.6935, 0.4807], ["La", 0.6771, 0.5395, 0.8592], ["La", 0.7278, 0.6744, 0.6967], ["N", 0.232, 0.4644, 0.7441], ["Ti", 0.4275, 0.0896, 0.3941], ["La", 0.5878, 0.4173, 0.3333], ["O", 0.4372, 0.7225, 0.3937], ["O", 0.8497, 0.9282, 0.7167], ["O", 0.6995, 0.4546, 0.5521], ["O", 0.033, 0.192, 0.3806], ["Ti", 0.4324, 0.9389, 0.2597], ["Ti", 0.3492, 0.1632, 0.5483], ["O", 0.3386, 0.3286, 0.5268], ["O", 0.1507, 0.0765, 0.7561], ["N", 0.2472, 0.867, 0.4426], ["La", 0.9189, 0.9979, 0.8113], ["N", 0.9255, 0.6911, 0.3218], ["Ti", 0.4189, 0.5141, 0.7593], ["O", 0.7131, 0.051, 0.7943], ["N", 0.0334, 0.2266, 0.4949], ["N", 0.3343, 0.1612, 0.3504], ["La", 0.7021, 0.0287, 0.6991], ["Ti", 0.9179, 0.045, 0.4451], ["H", 0.2477, 0.3495, 0.2341], ["H", 0.4884, 0.3706, 0.2185], ["H", 0.5679, 0.8097, 0.2306], ["H", 0.411, 0.7244, 0.2066], ["H", 0.7127, 0.8345, 0.8893], ["H", 0.3307, 0.5367, 0.8761], ["H", 0.2593, 0.6324, 0.8848], ["H", 0.9, 0.1009, 0.9181]]}, "structure_after_r2scan": {"lattice_angstrom": [[11.0, 0.0, 0.0], [-5.5, 9.526, 0.0], [0.0, 0.0, 24.415]], "sites_fractional": [["Mo", 0.233, 0.6918, 0.0512], ["S", 0.9002, 0.3564, 0.9854], ["S", 0.904, 0.3595, 0.1132], ["Mo", 0.3995, 0.0255, 0.0513], ["S", 0.0685, 0.6931, 0.9865], ["S", 0.0646, 0.6896, 0.1151], ["Mo", 0.2346, 0.1916, 0.0509], ["S", 0.9024, 0.8605, 0.9865], ["S", 0.8993, 0.858, 0.1148], ["Mo", 0.4004, 0.5256, 0.0508], ["S", 0.0686, 0.1907, 0.9873], ["S", 0.0674, 0.1922, 0.1148], ["Mo", 0.5665, 0.8593, 0.0518], ["S", 0.2342, 0.5259, 0.987], ["S", 0.2329, 0.524, 0.1149], ["Mo", 0.5677, 0.3597, 0.0506], ["S", 0.2336, 0.0246, 0.9869], ["S", 0.2328, 0.0253, 0.1154], ["Mo", 0.7339, 0.6934, 0.0496], ["S", 0.4008, 0.3591, 0.9864], ["S", 0.4009, 0.3595, 0.1144], ["Mo", 0.9001, 0.0252, 0.0509], ["S", 0.5653, 0.6932, 0.987], ["S", 0.568, 0.6917, 0.1149], ["Mo", 0.7345, 0.1919, 0.051], ["S", 0.4001, 0.8592, 0.9873], ["S", 0.399, 0.8592, 0.1154], ["Mo", 0.9011, 0.5247, 0.0495], ["S", 0.5668, 0.1913, 0.9871], ["S", 0.5675, 0.1931, 0.1146], ["Mo", 0.067, 0.8584, 0.0511], ["S", 0.734, 0.5257, 0.9863], ["S", 0.7357, 0.5282, 0.1131], ["Mo", 0.068, 0.3579, 0.0496], ["S", 0.732, 0.0238, 0.9874], ["S", 0.7343, 0.0259, 0.1156], ["O", 0.3562, 0.1306, 0.4656], ["La", 0.0727, 0.3817, 0.6661], ["Ti", 0.5342, 0.6057, 0.4135], ["Ti", 0.8052, 0.3948, 0.723], ["O", 0.383, 0.4371, 0.3936], ["O", 0.2531, 0.3699, 0.6185], ["O", 0.6626, 0.5378, 0.4368], ["Ti", 0.9681, 0.6213, 0.8014], ["N", 0.4622, 0.283, 0.24], ["O", 0.8924, 0.7671, 0.6174], ["N", 0.5834, 0.0695, 0.2434], ["La", 0.6275, 0.2364, 0.6186], ["N", 0.0058, 0.8096, 0.8048], ["La", 0.6346, 0.3009, 0.482], ["N", 0.9653, 0.1409, 0.6117], ["O", 0.6635, 0.0338, 0.6098], ["O", 0.3784, 0.7831, 0.5028], ["La", 0.2213, 0.2359, 0.4324], ["Ti", 0.9869, 0.3809, 0.5025], ["O", 0.2813, 0.9844, 0.2514], ["O", 0.6031, 0.6489, 0.341], ["O", 0.4546, 0.4327, 0.809], ["N", 0.222, 0.9125, 0.5529], ["La", 0.4399, 0.2263, 0.768], ["O", 0.8483, 0.2448, 0.7028], ["La", 0.6956, 0.1231, 0.3385], ["O", 0.4818, 0.112, 0.5452], ["N", 0.0629, 0.4527, 0.5687], ["Ti", 0.2623, 0.1443, 0.2787], ["O", 0.2381, 0.6453, 0.6401], ["O", 0.9829, 0.9263, 0.4345], ["N", 0.1147, 0.0592, 0.5388], ["Ti", 0.1746, 0.901, 0.7655], ["O", 0.894, 0.0913, 0.8805], ["O", 0.4492, 0.8636, 0.7211], ["O", 0.7074, 0.7472, 0.8684], ["O", 0.8727, 0.4206, 0.4547], ["Ti", 0.1742, 0.5228, 0.8019], ["N", 0.4967, 0.4449, 0.6947], ["La", 0.8376, 0.2619, 0.8405], ["O", 0.5326, 0.0162, 0.4495], ["Ti", 0.2523, 0.6863, 0.4332], ["O", 0.7706, 0.3894, 0.1931], ["O", 0.4288, 0.9557, 0.3373], ["Ti", 0.025, 0.1975, 0.3065], ["O", 0.9524, 0.7133, 0.5103], ["O", 0.1795, 0.6932, 0.2706], ["O", 0.7128, 0.3295, 0.2943], ["O", 0.8464, 0.4796, 0.6571], ["La", 0.145, 0.8445, 0.3292], ["N", 0.4386, 0.7528, 0.2441], ["O", 0.0794, 0.3601, 0.837], ["O", 0.9841, 0.4662, 0.7633], ["La", 0.818, 0.8492, 0.323], ["La", 0.4706, 0.8817, 0.8164], ["O", 0.6184, 0.2474, 0.7134], ["O", 0.0174, 0.3644, 0.3001], ["O", 0.3676, 0.1981, 0.6209], ["La", 0.7104, 0.6707, 0.538], ["O", 0.0666, 0.0263, 0.2925], ["O", 0.3481, 0.9966, 0.8035], ["La", 0.068, 0.9913, 0.6531], ["O", 0.5254, 0.5992, 0.6002], ["Ti", 0.4432, 0.4086, 0.6225], ["La", 0.272, 0.5644, 0.3152], ["N", 0.7563, 0.9508, 0.5087], ["Ti", 0.0939, 0.8912, 0.4952], ["N", 0.7267, 0.9368, 0.4022], ["Ti", 0.6206, 0.2547, 0.2281], ["O", 0.6004, 0.7076, 0.7515], ["Ti", 0.8107, 0.0992, 0.5622], ["O", 0.6251, 0.2786, 0.8396], ["O", 0.1742, 0.5155, 0.4684], ["N", 0.2305, 0.31, 0.2778], ["O", 0.1893, 0.7091, 0.7874], ["O", 0.7893, 0.2514, 0.5406], ["O", 0.8459, 0.0683, 0.287], ["N", 0.1513, 0.8118, 0.6934], ["O", 0.1254, 0.6255, 0.3769], ["La", 0.3257, 0.5803, 0.5542], ["Ti", 0.3673, 0.9428, 0.5013], ["La", 0.0483, 0.6747, 0.602], ["O", 0.9058, 0.5299, 0.8651], ["Ti", 0.5955, 0.8774, 0.4622], ["La", 0.9088, 0.6192, 0.4158], ["Ti", 0.1104, 0.2231, 0.5576], ["N", 0.3371, 0.6371, 0.8585], ["N", 0.7855, 0.5329, 0.7663], ["La", 0.9388, 0.5154, 0.2632], ["N", 0.5793, 0.2396, 0.3889], ["Ti", 0.2687, 0.7296, 0.7072], ["N", 0.5451, 0.6863, 0.4811], ["La", 0.671, 0.4995, 0.8572], ["La", 0.7505, 0.6608, 0.6936], ["N", 0.2708, 0.5332, 0.7387], ["Ti", 0.4143, 0.0815, 0.3953], ["La", 0.5529, 0.4002, 0.3332], ["O", 0.4001, 0.6991, 0.3947], ["O", 0.8694, 0.9175, 0.7128], ["O", 0.6099, 0.4192, 0.5704], ["O", 0.0063, 0.1654, 0.3811], ["Ti", 0.4136, 0.9265, 0.2615], ["Ti", 0.32, 0.144, 0.5487], ["O", 0.3138, 0.3146, 0.526], ["O", 0.1874, 0.0664, 0.7403], ["N", 0.2175, 0.857, 0.4427], ["La", 0.8764, 0.927, 0.8115], ["N", 0.9013, 0.6794, 0.3215], ["Ti", 0.4472, 0.5343, 0.7501], ["O", 0.7061, 0.0274, 0.7967], ["N", 0.9988, 0.2103, 0.4948], ["N", 0.3135, 0.1452, 0.3504], ["La", 0.7102, 0.9993, 0.6993], ["Ti", 0.8893, 0.026, 0.447], ["H", 0.2409, 0.3463, 0.2383], ["H", 0.4599, 0.3629, 0.2195], ["H", 0.5379, 0.7804, 0.232], ["H", 0.3778, 0.7089, 0.2102], ["H", 0.7028, 0.7924, 0.9015], ["H", 0.3843, 0.5821, 0.8709], ["H", 0.283, 0.6393, 0.8922], ["H", 0.9841, 0.143, 0.8985]]}, "definitions": "The barrier for holes is the channel's valence edge less the insulator's, and that for electrons is the insulator's conduction edge less the channel's. By our own rule, the glass's valence edge passes over one filled level for every 20 anions, which in oxides usually puts it 0.2 to 0.7 eV under the highest, and with nitrogen can put it further. Its conduction edge passes over up to as many empty levels that are spread over fewer than ten atoms.", "run_times": ["r²SCAN and HSE06 on the channel in our DFT code, 2 runs (3 to 12 atoms): 8 to 30 s each on 16 vCPUs (AMD EPYC, Intel Xeon).", "melt, quench and vibrations of the glass with PET-MAD, 6 runs (101 atoms): 1,423 to 3,233 s each on 4 vCPUs (AMD EPYC).", "r²SCAN relaxation of the glass in our DFT code, 6 runs (101 atoms): 284 to 689 s each on 16 vCPUs (AMD EPYC, Intel Xeon).", "levels of the glass in our DFT code, once with HSE06 and twice with dielectric-dependent PBE0, 6 runs (101 atoms): 313 to 1,144 s each on 16 vCPUs (AMD EPYC, Intel Xeon).", "melt and quench of the film with PET-MAD, 16 runs (122 atoms): 1,397 to 2,246 s each on 4 vCPUs (AMD EPYC).", "relaxation of the sheet on the film with PET-MAD and D3, 16 runs (158 atoms): 361 to 714 s each on 4 vCPUs (AMD EPYC).", "r²SCAN+rVV10 relaxation of the stack in our DFT code, 16 runs (158 atoms): 100 to 171 s each on 16 vCPUs (AMD EPYC, Intel Xeon)."]}